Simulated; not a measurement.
{"formula": "CaIrSb2", "space_group": "P4/nmm", "property": "relaxed structure and formation energy", "method": {"name": "r²SCAN", "program": "our DFT code", "known_error": "On compounds other than oxides and halides in our tests, it missed measured formation enthalpies by 0.06 eV per atom and volumes by 1.6% on average. Its competing phases and elements may have used any of our builds. Put on one zero, their energies agreed within 0.13 meV per atom in nine of ten, but about one magnetic run in fifty ended in another state."}, "notes": ["A learned potential took the relaxation's first steps, and DFT finished it. No distortion of lower symmetry was looked for, except any that an order of spins or orbitals brings, so the crystal may be unstable against one.", "The values with spin–orbit coupling rest on a further run, with no atom moved. All the others leave it out. In our tests on six compounds, our DFT code and VASP differed by 0.01 eV per atom on average in the coupling's effect on the formation energy.", "The hull is built from a list of measured and predicted phases of these elements, in the same method. Most of those were relaxed by a learned potential and then loosely by DFT, which in a few left the potential's cell as it was.", "In our tests the cohesive energies of 22 transition metals missed by 0.4 eV per atom on average, and a compound carries its elements' errors in proportion.", "The states at the Fermi level are averaged over about 0.1 eV.", "A label such as Sb1 counts that element's sites, in the structure's order.", "The formation energy is relative to fcc Ca, fcc Ir and rhombohedral Sb.", "Our list of phases has no other structure of this formula, so none was compared."], "structure": {"origin_choice": 2, "cell": {"a": 4.315, "c": 10.175}, "sites": [["Ca", "2c", 0.25, 0.25, 0.2543], ["Ir", "2a", 0.75, 0.25, 0], ["Sb", "2b", 0.75, 0.25, 0.5], ["Sb", "2c", 0.25, 0.25, 0.8497]], "relaxed_in": "r²SCAN", "before_relaxation": {"source": "a calculated one from the Alexandria database", "space_group": "P4/nmm", "origin_choice": 2, "cell": {"a": 4.349, "c": 10.09}, "sites": [["Ca", "2c", 0.25, 0.25, 0.2518], ["Ir", "2a", 0.75, 0.25, 0], ["Sb", "2b", 0.75, 0.25, 0.5], ["Sb", "2c", 0.25, 0.25, 0.8455]]}}, "values": {"formation_energy_eV_per_atom": -0.631, "energy_above_hull_meV_per_atom": 112, "cohesive_energy_eV_per_atom": 4.2, "band_gap_eV": 0.0, "states_at_fermi_level_per_eV_per_atom": 0.38, "unenhanced_sommerfeld_coefficient_mJ_per_K2_per_mol_of_atoms": 0.89, "density_g_per_cm3": 8.34, "volume_Å3_per_atom": 23.68, "magnetic_order": "none", "formation_energy_with_spin_orbit_eV_per_atom": -0.615, "band_gap_with_spin_orbit_eV": 0.0, "states_at_fermi_level_with_spin_orbit_per_eV_per_atom": 0.4, "dimensions_of_bonding": 3, "is_polar": false, "nearest_neighbours_Å": {"Ir–Sb": 2.64, "Sb–Sb": 3.05, "Ca–Sb": 3.23}, "neighbours": {"Ca": "8 Sb (4 at 3.23 and 4 at 3.30 Å) and 4 Ir at 3.37 Å [distorted cuboctahedron]", "Ir": "4 Sb at 2.64 Å, 4 Ir at 3.05 Å and 4 Ca at 3.37 Å", "Sb1": "4 Sb at 3.05 Å and 4 Ca at 3.30 Å", "Sb2": "4 Ir at 2.64 Å and 4 Ca at 3.23 Å"}, "lowest_mixture_of_other_formulas": [{"formula": "IrSb2", "space_group": "P2_1/c", "share_of_atoms": 0.392, "formation_energy_eV_per_atom": -0.434, "structure_is_from": "the Materials Project"}, {"formula": "Ca4Sb3", "space_group": "Pbam", "share_of_atoms": 0.318, "formation_energy_eV_per_atom": -1.208, "structure_is_by_analogy": true}, {"formula": "Ca4Ir7Sb6", "space_group": "Im-3m", "share_of_atoms": 0.29, "formation_energy_eV_per_atom": -0.648, "structure_is_by_analogy": true}], "energy_above_that_mixture_meV_per_atom": 112}, "notes_on_the_results": {"notes": ["No lower state came from starting with parallel or opposed spins."]}, "run_times": {"relaxation_and_ground_state": ["The learned potential PET-MAD, first guess at the structure, which DFT may not use (8 atoms): 11 s on 4 vCPUs (Intel Xeon).", "Our DFT code, r²SCAN single point, 9 runs: from 7 s (8 atoms, 192 k-points, light settings) to 27 s (8 atoms, 192 k-points, spin-polarised, light settings) on 4 vCPUs, summing to 1.9 min.", "Our DFT code, r²SCAN single point, 2 runs (16 atoms, spin-polarised, light settings): 11 s (96 k-points) and 20 s (100 k-points) on 16 vCPUs.", "Our DFT code, r²SCAN relaxation (8 atoms, 196 k-points, 7 steps): 15 s on 4 vCPUs (AMD EPYC).", "Our DFT code, r²SCAN relaxation (8 atoms, 486 k-points, 6 steps): 11 s on 16 vCPUs (AMD EPYC).", "Our DFT code, r²SCAN single point with band energies (8 atoms, 256 k-points, bands at 126 k-points): 17 s on 4 vCPUs (AMD EPYC).", "Our DFT code, r²SCAN single point with density of states (8 atoms, 147 k-points, 1,176-point k-mesh for the density of states): 12 s on 4 vCPUs (AMD EPYC).", "Our DFT code, r²SCAN+SOC single point with density of states (8 atoms, 147 k-points, 1,176-point k-mesh for the density of states): 25 s on 16 vCPUs (AMD EPYC).", "Together these used 29 vCPU-minutes."]}}